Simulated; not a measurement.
{"formula": "CaLaCo4", "space_group": "R3m", "property": "magnetocrystalline anisotropy and orbital moments", "method": {"name": "r²SCAN with spin–orbit coupling, in the projected form, by second variation, summed by tetrahedra, without the spins' canting", "program": "dft", "known_error": "On 20 ferromagnetic metals in our tests, given their measured structures and orders, it had the measured easy direction for 16 and the anisotropy constant within a factor of two for 10, but another order can reverse its sign. r²SCAN has no unique form for spins that can tilt. On 60 random magnets with small cells, in the DFT code but with smearing, older PAW data and coarser k-meshes, the spin–orbit part in its multicollinear form, which we trust less, differed from the projected form's by a median of 21%, and had the other sign for 6."}, "notes": ["The anisotropy field is 2K/M, the magnetic hardness is √(K/μ₀M²), and the bound on the energy product is for a coercivity as large as that field.", "An element's sites are numbered as they come in the structure.", "The remaining notes are on the crystal's structure and ground state.", "r²SCAN puts the magnetic metals Cr, Fe and Co too low in energy beside many of their compounds, so one that has been made can seem unstable, most of all where that element is among its competing phases.", "r²SCAN can give a metal moments that are too large, or that the real one lacks, and can choose the wrong order."], "values": {"anisotropy_constant_MJ_per_m3": 0.68, "anisotropy_energy_meV_per_magnetic_atom": 0.1, "easy_axis": "c", "direction_is_clear_of_the_k_point_error": true, "anisotropy_field_T": 2.9, "magnetic_hardness_parameter": 1.57, "bound_on_the_energy_product_kJ_per_m3": 69, "spin_magnetisation_T": 0.59, "orbital_moments_μB": {"spins along c": {"La": -0.013, "Co2": 0.089, "Co1": 0.07}, "spins along a": {"La": -0.019, "Co2": 0.075, "Co1": 0.098}}}, "structure": {"cell": {"a": 4.994, "c": 13.754}, "sites": [["Ca", "3a", 0, 0, 0], ["La", "3a", 0, 0, 0.2386], ["Co", "3a", 0, 0, 0.619], ["Co", "9b", 0.1669, 0.8331, 0.4525]], "relaxed_in": "r²SCAN", "starting_structure": "a calculated one from the Alexandria database"}, "ground_state": {"method": "r²SCAN", "program": "dft", "energy_above_hull_meV_per_atom": 172, "magnetic_order": "ferromagnetic"}, "notes_on_the_results": {"notes": ["Spin–orbit coupling is added to the collinear state by second variation. In r²SCAN the spin moments within atomic spheres are Ca −0.18, La −0.29, Co2 1.66, Co1 1.55 μB.", "The easy axis is c. Spins at right angles to it, along a, cost 0.104 meV per magnetic atom more, so K = 0.68 MJ/m³, to within about 0.02 from the k-points and how they are summed.", "In meV per magnetic atom, the energy along a less that along c is made of +0.109 from spin–orbit coupling in second variation with smearing, −0.002 from removing the smearing and −0.003 from the dipolar fields between the atoms (without a sample's shape). Half the change in each element's spin–orbit energy is Ca −0.001, La +0.001, Co +0.107. That splits what two elements cause together equally between them, and would add up to the first part if second order were exact.", "Orbital moments are means over a site's atoms, projected on orthogonalised (Löwdin) atomic orbitals, in second variation, and positive where parallel to the atom's spin.", "The dipolar part is summed over the spin density of the run without spin–orbit coupling. It leaves out each atom's field on itself, taking an atom to be all the points that lie nearest to it. With touching spheres as the atoms, it would be −0.002 meV per magnetic atom, in place of −0.003.", "In its projected form, r²SCAN sees the spin density only along the direction that is being tested, so a tilt of the spins away from that direction has no exchange field. Symmetry lets the spins cant when they lie along some of these directions. The projected form leaves out the energy of that canting, which can exceed the whole anisotropy, and reverse its sign.", "The finest k-mesh has 6,912 points. The directions' energies are summed on it by tetrahedra, which have no smearing but converge more slowly with the k-mesh. The density, the spin and orbital moments and the elements' shares have a Gaussian smearing of 0.1 eV. The PAW data and the cutoff, of 561 eV, are the defaults of the DFT code.", "The anisotropy is for 0 K, and includes the dipolar energy. We haven't tested the orbital moments against measurements. The anisotropy belongs to the distorted crystal, and can be quite different in space group F-43m, with which the relaxation began.", "The remaining notes are on the crystal's structure and ground state.", "The crystal's relaxation began in space group F-43m with 6 atoms in the primitive cell, and didn't keep that symmetry."]}, "run_times": {"this_property": ["r²SCAN single point (12 atoms, 256 k-points, spin-polarised): 75 s on 4 vCPUs (Intel Xeon).", "NumPy and SciPy, dipolar sum over the spin density: 5 s on 4 vCPUs (Intel Xeon).", "r²SCAN single point with force-theorem magnetic anisotropy, continued from the converged state, 2 runs (12 atoms, 256 k-points, spin-polarised): 11 min (2,048-point k-mesh for the non-self-consistent bands) and 32 min (6,912-point k-mesh for the non-self-consistent bands) on 4 vCPUs (Intel Xeon).", "Together these used 2.9 vCPU-hours."]}}